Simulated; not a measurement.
{"formula": "Ba2Sr3Zn2", "space_group": "Cmmm", "property": "Bader charges", "method": {"name": "r²SCAN, with Bader's analysis of the density", "program": "our DFT code", "known_error": "In our tests on over 100 crystals, our DFT code's and VASP's mean charges of an element differed by 0.01 e in the median, and by about 0.3 e at most, in perchlorates, where our DFT code's match a calculation with all the electrons."}, "notes": ["Sites are numbered by element in the order of the structure's list, and are given only where an element's atoms differ by 0.05 e or more.", "A Bader charge is not an oxidation state: in a salt it's usually smaller, and in an alloy it also counts how the atoms share the space.", "Our own script averages the atoms' charges, and gives any maximum of the density on a bond between two like atoms of a non-metal or metalloid to those atoms.", "Electrons between the atoms, as in an electride, count as an atom's unless the density has a maximum there."], "values": {"mean_charges_e": {"Ba": 0.74, "Sr": 0.65, "Zn": -1.71}, "charges_of_unlike_sites_e": {"Sr1": -0.12, "Sr2": 1.03}, "mean_basin_volumes_Å3": {"Ba": 43.8, "Sr": 38.7, "Zn": 47.9}}, "structure": {"cell": {"a": 4.064, "b": 36.649, "c": 4.025}, "sites": [["Ba", "4i", 0, 0.1942, 0], ["Sr", "2c", 0.5, 0, 0.5], ["Sr", "4i", 0, 0.0908, 0], ["Zn", "4j", 0, 0.3606, 0.5]], "relaxed_in": "r²SCAN", "starting_structure": "a calculated one from the Alexandria database"}, "ground_state": {"method": "r²SCAN", "program": "our DFT code", "energy_above_hull_meV_per_atom": 25, "magnetic_order": "none"}, "run_times": {"this_property": ["Our DFT code, r²SCAN single point with Bader charges (7 atoms, 288 k-points): 32 s on 4 vCPUs (AMD EPYC)."]}}